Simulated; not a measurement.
{"formula": "Ba2Ta2O7", "space_group": "Cmcm", "property": "Seebeck coefficient against doping and temperature", "of": {"carriers": "electrons"}, "method": {"name": "Boltzmann equation at a constant relaxation time, on r²SCAN's bands with spin–orbit coupling", "program": "Our DFT code and BoltzTraP2 26.3.1", "known_error": "In our only tests with gaps over 1 eV in r²SCAN, on three oxides and TiCoSb, whose gaps reach 2.2 eV, it fell short of all 14 measured coefficients, typically by a third. Our checks add no k-points between the lines that a note describes, so a value can occasionally be off by several times what they show, above all where many bands cross near an edge, as in a supercell."}, "notes": ["Each mass is that of one parabolic band with as many electrons and the same conductivity or Seebeck coefficient.", "While one sign of carrier conducts, the coefficient depends on how the relaxation time changes with energy, and not on its length. The second set of values has scattering in proportion to the density of states, which in doped crystals missed measurements by more, nearly always falling short, and sometimes had the wrong sign.", "Doping only moves the Fermi level in the static crystal's bands, which is crude at 10²¹ per cm³. Phonon drag and polarons are left out, and whether the crystal can be so doped or so heated isn't calculated.", "The remaining notes are on the crystal's structure and ground state.", "In a wide-gap oxide of Ti, V, Nb, Ta, Mo or W, the gap in r²SCAN is typically 0 to 15% below the measured edge of absorption, by our tests."], "caution": "Some of these results are doubtful; see the notes after them.", "structure": {"cell": {"a": 4.042, "b": 27.365, "c": 5.882}, "sites": [["Ba", "4c", 0, 0.2962, 0.25], ["Ba", "4c", 0, 0.5528, 0.25], ["Ta", "4c", 0, 0.1614, 0.25], ["Ta", "4c", 0, 0.9436, 0.25], ["O", "4a", 0, 0, 0], ["O", "4c", 0, 0.45, 0.25], ["O", "4c", 0, 0.6518, 0.25], ["O", "8f", 0, 0.1012, 0.5022], ["O", "8f", 0, 0.2071, 0.022]], "relaxed_in": "r²SCAN", "starting_structure": "a calculated one from the Materials Project"}, "values": {"net_doping_per_cm3": [1e+18, 1e+19, 1e+20, 1e+21], "seebeck_coefficient_microvolt_per_K": {"300 K": [-558, -361, -176, -70], "600 K": [-664, -466, -274, -119], "900 K": [-724, -526, -330, -151]}, "seebeck_coefficient_with_scattering_by_density_of_states_microvolt_per_K": {"300 K": [-501, -306, -131, -35], "600 K": [-605, -408, -218, -95], "900 K": [-677, -479, -287, -139]}, "seebeck_coefficient_by_axis_microvolt_per_K": {"a": {"300 K": [-567, -370, -184, -76], "600 K": [-675, -477, -284, -127], "900 K": [-733, -535, -339, -157]}, "b": {"300 K": [-460, -262, -61, -70], "600 K": [-555, -358, -169, -82], "900 K": [-631, -433, -243, -108]}, "c": {"300 K": [-549, -352, -163, -36], "600 K": [-627, -429, -234, -63], "900 K": [-674, -476, -280, -103]}}, "conductivity_over_relaxation_time_1e18_per_ohm_m_s": {"300 K": [0.016, 0.16, 1.5, 12], "600 K": [0.013, 0.13, 1.3, 12], "900 K": [0.012, 0.12, 1.2, 12]}, "conductivity_over_relaxation_time_by_axis_1e18_per_ohm_m_s": {"a": {"300 K": [0.036, 0.35, 3.4, 30], "600 K": [0.032, 0.32, 3.1, 30], "900 K": [0.031, 0.31, 3.1, 31]}, "b": {"300 K": [0.0024, 0.023, 0.13, 0.29], "600 K": [0.00085, 0.0083, 0.064, 0.26], "900 K": [0.00049, 0.0048, 0.043, 0.24]}, "c": {"300 K": [0.01, 0.1, 0.9, 4.8], "600 K": [0.0071, 0.07, 0.66, 4.0], "900 K": [0.0053, 0.053, 0.51, 3.5]}}, "fermi_level_above_the_conduction_band_bottom_eV": {"300 K": [-0.1, -0.04, 0.03, 0.17], "600 K": [-0.27, -0.15, -0.02, 0.16], "900 K": [-0.46, -0.28, -0.09, 0.14]}, "conductivity_mass_in_electron_masses": {"300 K": [1.8, 1.8, 1.9, 2.4], "600 K": [2.1, 2.1, 2.2, 2.4], "900 K": [2.3, 2.3, 2.3, 2.4]}, "seebeck_mass_in_electron_masses": {"300 K": [1.6, 1.7, 1.7, 2.4], "600 K": [1.9, 1.9, 1.9, 2.2], "900 K": [2.0, 2.0, 2.0, 2.1]}, "highest_power_factor_over_relaxation_time_1e10_W_per_m_K2_s": {"300 K": 5.7, "600 K": 16, "900 K": 26}, "doping_at_that_power_factor_per_cm3": {"300 K": 1e+21, "600 K": 1e+21, "900 K": 1e+21}, "seebeck_coefficient_at_that_power_factor_microvolt_per_K": {"300 K": -70, "600 K": -119, "900 K": -151}, "with_a_coefficient_of_at_least_100_microvolt_per_K": {"highest_power_factor_over_relaxation_time_1e10_W_per_m_K2_s": {"300 K": 4.6}, "doping_at_that_power_factor_per_cm3": {"300 K": 1e+20}, "seebeck_coefficient_at_that_power_factor_microvolt_per_K": {"300 K": -150}}, "gap_of_these_bands_eV": 3.38}, "ground_state": {"method": "r²SCAN", "program": "our DFT code", "energy_above_hull_meV_per_atom": 14, "magnetic_order": "none"}, "notes_on_the_results": {"notes": ["The bands have a gap of 3.38 eV, against a gap of 3.46 eV without spin–orbit coupling.", "The sums count the calculated bands' states within 1.2 eV of the band edges, with BoltzTraP2's limit on the Fermi function's argument (fd._FD_XMAX) set to 60. For the second set, our script finds the mean squared velocity at each energy in bins of 0.005 meV, on up to eight randomly shifted k-meshes.", "BoltzTraP2 interpolated the bands from 276 k-points that symmetry leaves distinct, and misses further points near the edges by about 1 meV. The crystal's lattice planes lie up to 13.7 Å apart, so each k-point near a band edge was put on a line of 12 across the zone, at right angles to those planes. As a check, the sums were repeated with lines of half as many, and with a Fourier series that is smoother from one line to the next, each time with other random shifts. That changes the given tables of Seebeck coefficients and conductivities by 2% or less, with a coefficient's size taken as at least 86 μV/K and at most 500.", "The values without an axis are for grains of all orientations side by side. It can conduct under 5% as well along b as it does at best, so the coefficient there is of little use.", "The highest power factor is sought among the dopings of 10¹⁷ to 10²¹ per cm³ that give the coefficient the carriers' own sign, and leave the Fermi level within 0.5 eV of the gap. At 300, 600 and 900 K it is still rising at one of those limits. At 300 K its coefficient is under 100 μV/K in size, so the carriers' own conduction of heat would leave a poor thermoelectric.", "The remaining notes are on the crystal's structure and ground state.", "Only estimates put some other structures of this formula higher, so one may still be lower. They rest partly on a stored DFT result in VASP's r²SCAN, shifted by a fit to the scale of our DFT code's r²SCAN, and partly on a structure that a learned potential relaxed, and DFT didn't."]}, "run_times": {"this_property": ["Our DFT code, r²SCAN+SOC single point with band energies, 4 runs (22 atoms, 40 k-points): from 16 s (bands at 7 k-points) to 99 s (bands at 185 k-points) on 16 vCPUs, summing to 3.3 min.", "BoltzTraP2, band interpolation and Boltzmann transport, 3 runs (22 atoms, 19 bands): from 21 s (276 irreducible k-points) to 23 s (164 irreducible k-points) on 4 vCPUs (AMD EPYC), summing to 66 s.", "Together these used 58 vCPU-minutes."]}}